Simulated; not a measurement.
{"step": "Ta(NH3)Cp(CO)2* → Ta(NH2)Cp(CO)2* + H*", "abbreviations": {"Cp": "cyclopentadienyl, C5H5"}, "face": "ε-TaN(10-11)", "about": "Part of a network of reactions for the thermal atomic layer deposition of TaN on itself. The slab was cut from the crystal at rev-vdW-DF2's lattice (a = 5.210, c = 2.913 Å), and is 9.2 Å thick, with its lowest 58% of atoms held and N outermost. In rev-vdW-DF2 it had the lowest surface energy of 12 endings with the film's own formula, of 4 low-index faces that aren't polar, each in its smallest cell. In rev-vdW-DF2's tests of this slab with Cl, CO and an adatom, a finer k-mesh than the energies' moved an energy of adsorption by up to 0.02 eV (0.7%), a wider cell (where the site was the same) by 0.006 eV (0.3%), and more held layers by 0.03 eV (1.1%), where the percentages are of those energies' mean size. Vibrations are taken on a rigid slab, so by the reduced mass the stretch of a bond to one of its N, other than H's, can be a quarter or more too low. The film is taken to be this form of the crystal, though it may grow in another, or be amorphous.", "method": "Plane-wave PAW DFT in our DFT code. rev-vdW-DF2 made the structures and vibrations, from starts that learned potentials proposed, and r²SCAN+rVV10, optB88-vdW and RPBE are single points on those structures. optB88-vdW is close kin to rev-vdW-DF2, so their agreement shows little, and RPBE has no dispersion, so it binds large fragments too weakly. A star marks what is adsorbed. Each fragment is alone in its cell on a clean face, where a film that grows is crowded and rough. Energies are electronic, with no zero-point energy unless they say so. The slab is Ta84N84, with its lowest 98 atoms held, in a cell of 1.96 nm² by 27.5 Å, with a dipole correction. Its k-mesh is 2×2 shifted for structures and 2×2 shifted for energies, which are extrapolated from a Gaussian smearing of 0.2 eV. Each energy had a search for lower electronic states. rev-vdW-DF2's also tested for a magnet, and the other methods have spin only where it found one. Wavenumbers are with the slab held still, so by the reduced mass the stretch of a bond to one of its atoms is too low, by up to about half where that atom is much the lighter. Reactants and products are each at their lowest found, and apart, from runs that aren't among those timed here. Atoms count as bonded within 1.22 times the sum of their covalent radii plus 0.1 Å, and hollows of different stacking aren't told apart.", "search": "The learned potential PET-MAD began 18 scans and 40 guesses with the bonds half made, and refined the lowest, which it also tried at 24 other places. Another learned potential climbed from 32 copies of the lowest tops. A second search began from a low pose of Ta(NH3)Cp(CO)2* that DFT had relaxed, and DFT also tried pulling that apart. DFT tried 3 of the lowest paths, and a lower one may exist. Moves between sites and conformers are taken to be faster than the step. One calculator jumped between all these structures, which is the likely cause of any warning on its trajectory's energy.", "known_errors": ["Against 15 barriers of small molecules on Ru, Rh, Ir and NiAl, derived from measurements (three are those of functionals that match molecular beams, one of them RPBE), the mean absolute error was 0.41 eV (46% of the mean size) in rev-vdW-DF2, 0.50 (55%) in r²SCAN+rVV10, 0.35 (39%) in optB88-vdW and 0.16 (18%) in RPBE. On average rev-vdW-DF2 put the 7 from the gas 0.56 eV (77%) too low, the 5 splittings on the surface 0.29 eV (31%) too low and the 3 recombinations 0.28 eV (22%) too high. In rev-vdW-DF2, 29 differences between them of over 0.2 eV (0.87 on average) were 58% off, and 86% had the right sign. So rev-vdW-DF2 missed our pass mark (0.2 eV and 25%, with differences under 50% off and 85% right in sign). RPBE met it. Trends between faces are barely tested. No measured case had a halogen, a precursor or a large ligand, or was on Mo or a silicide.", "In all 26 whole reactions that were checked against tabulated enthalpies (of metal halides, carbonyls and RuO₄), all four methods put the way from the gaseous precursor to the film too far uphill, by a mean 1.6 to 1.9 eV a molecule (47% to 57% of the mean size). Their spread doesn't show this error, and how it's shared among the steps is unknown.", "A random 162 steps were searched again on PET-MAD alone, about three times as hard and from another seed. In rev-vdW-DF2 its top was over 0.1 eV lower (about 14% of a typical barrier) in 24, and that much higher in 11. Only 10 of the lower ones were converged saddles that lead to the products, and those were at most 0.5 eV lower.", "As a test of the program alone, VASP made r²SCAN+rVV10 single points on the same structures for 1099 steps of smaller fragments without spin. Its barriers differed from our DFT code's by a mean 0.004 eV (0.6% of their mean size), and by at most 0.03."], "outcome": "The top is a saddle that was converged on DFT's forces, with a negative curvature along its mode. DFT relaxations from its two sides gave the structures before and after it. Those could stop at 0.05 eV/Å, so either may be a shelf and no true minimum.", "top_above_the_reactants_eV": {"rev-vdW-DF2": 0.69, "r²SCAN+rVV10": 0.72, "optB88-vdW": 0.75, "RPBE": 0.84, "range": "0.15 eV, 20% of their mean size (0.06 eV without RPBE)"}, "reaction_energy_eV": {"rev-vdW-DF2": -1.41, "r²SCAN+rVV10": -1.47, "optB88-vdW": -1.42, "RPBE": -1.22, "range": "0.25 eV, 18% of their mean size (0.06 eV without RPBE)", "signs": "agree"}, "rates": {"about": "By transition-state theory, at kT/h over the highest in free energy of the top and the two sides, with no tunnelling, diffusion or count of equivalent paths. Where two fragments meet, a constant is per site, and is to be multiplied by both coverages. The adsorbate's atoms vibrate harmonically on a rigid slab, with imaginary modes and those under 50 cm⁻¹ raised to that, which understates the entropy of what is loosely bound.", "°C": [200, 300, 400], "forward": {"rev-vdW-DF2_zero_point_change_to_the_top_eV": -0.15, "rev-vdW-DF2_prefactor_over_the_top_at_300_°C_per_s": "2.2e+12", "log10_rate_constant_per_s": {"rev-vdW-DF2": [6.6, 7.6, 8.3], "r²SCAN+rVV10": [6.3, 7.4, 8.1], "optB88-vdW": [6.0, 7.1, 7.9], "RPBE": [4.9, 6.3, 7.2], "range": [1.7, 1.3, 1.1], "range_without_RPBE": [0.6, 0.5, 0.4]}}, "backward": {"rev-vdW-DF2_zero_point_change_to_the_top_eV": -0.05, "rev-vdW-DF2_prefactor_over_the_top_at_300_°C_per_s": "1.2e+13", "log10_rate_constant_per_s": {"rev-vdW-DF2": [-8.9, -5.0, -2.3], "r²SCAN+rVV10": [-9.9, -5.8, -2.9], "optB88-vdW": [-9.6, -5.6, -2.8], "RPBE": [-8.5, -4.7, -2.0], "range": [1.4, 1.1, 0.9], "range_without_RPBE": [1.0, 0.8, 0.6]}}}, "in_rev-vdW-DF2": {"apart": {"Ta(NH3)Cp(CO)2*": "Ta to 2 N and 3 Ta; C to 2 Ta (×2); O to 1 Ta; O to 2 Ta", "Ta(NH2)Cp(CO)2*": "Ta to 2 N and 3 Ta; C to 2 Ta (×2); O to 1 Ta; O to 2 Ta; N to 1 Ta", "H*": "H to 2 Ta"}, "along_the_path": {"before": {"eV_against_the_top_on_the_structures_mesh": -0.69, "parting_N16–H19_Å": 1.03, "bonded": "Ta to 2 N and 3 Ta; C to 2 Ta (×2); O to 2 Ta; O to 1 Ta"}, "top": {"eV_against_the_top_on_the_structures_mesh": 0.0, "parting_N16–H19_Å": 1.36, "bonded": "Ta to 2 N and 3 Ta; C to 2 Ta (×2); O to 2 Ta; O to 1 Ta; N to 1 Ta; H to 1 N and 1 Ta"}, "after": {"eV_against_the_top_on_the_structures_mesh": -1.37, "parting_N16–H19_Å": 2.72, "bonded": "Ta to 2 N and 3 Ta; C to 2 Ta (×2); O to 2 Ta; O to 1 Ta; N to 1 Ta; H to 1 N"}}, "at_the_top": {"bonds_to_the_slab_Å": {"Ta1–N(s)": [2.05, 2.44], "Ta1–Ta(s)": [3.04, 3.1, 3.16], "C12–Ta(s)": [2.18, 2.44], "O13–Ta(s)": [2.14, 2.27], "C14–Ta(s)": [2.08, 2.2], "O15–Ta(s)": [2.15], "N16–Ta(s)": [2.68], "H19–N(s)": [1.33], "H19–Ta(s)": [2.12]}, "own_bonds_Å": {"Ta1–C2": 2.47, "Ta1–C4": 2.45, "C2–C4": 1.42, "Ta1–C6": 2.48, "C4–C6": 1.42, "Ta1–C8": 2.5, "C6–C8": 1.41, "Ta1–C10": 2.48, "C2–C10": 1.41, "C8–C10": 1.43, "Ta1–C12": 2.0, "C12–O13": 1.36, "Ta1–C14": 2.79, "C14–O15": 1.29, "Ta1–N16": 2.35}, "bader_charge_e": -1.15, "bader_charges_e": {"Ta1": 2.08, "C2": -0.1, "C4": -0.14, "C6": -0.11, "C8": -0.14, "C10": -0.15, "C12": -0.45, "O13": -1.13, "C14": -0.13, "O15": -1.13, "N16": -1.19}, "work_function_eV": {"clean": 4.27, "with_it": 3.8}, "d_band_centre_of_the_bonded_atoms_when_clean_eV": 0.94, "largest_move_of_a_slab_atom_Å": 0.13, "wavenumbers_cm-1": "1419i 64 69 83 112 126 138 160 187 251 265 267 276 303 320 343 379 383 417 431 434 489 542 573 591 608 780 803 808 823 827 833 835 898 905 1001 1022 1058 1062 1128 1147 1239 1253 1303 1364 1368 1425 1439 1474 1610 3123 3131 3139 3146 3161 3308 3382", "structure_Å": "Ta1 0.00 0.00 1.33; C2 1.13 -0.31 3.50; H3 2.12 0.12 3.62; C4 0.84 -1.60 2.98; H5 1.56 -2.33 2.63; C6 -0.58 -1.76 2.98; H7 -1.13 -2.63 2.64; C8 -1.16 -0.57 3.47; H9 -2.23 -0.39 3.55; C10 -0.09 0.33 3.78; H11 -0.20 1.34 4.17; C12 1.89 0.47 0.85; O13 3.00 1.25 0.69; C14 -2.61 -0.73 0.65; O15 -3.61 -0.49 1.43; N16 -1.53 1.75 1.64; H17 -2.06 1.52 2.49; H18 -1.08 2.65 1.85; H19 -2.70 2.01 0.97; Ta(s) -1.57 -0.76 -1.16; Ta(s) 1.79 -1.26 -0.86; N(s) -0.45 1.04 -0.83; Ta(s) 1.46 2.12 -0.51; N(s) 0.01 -1.63 0.08; Ta(s) 4.22 1.10 -1.21; Ta(s) -4.22 0.23 -0.51; Ta(s) -1.87 2.49 -0.92; N(s) -3.64 2.14 0.04"}}, "notes": ["Whatever has over nine atoms other than H is in a wider cell than the rest. Each energy is taken against its own cell's clean slab."], "doubts": ["Some of these results are doubtful; see the notes after them."], "notes_on_the_results": {"doubts": ["Ta(NH3)Cp(CO)2* has a pose 0.13 eV lower in rev-vdW-DF2 that counts as broken, though its Ta–C distance is only 2.98 Å, so its energy depends on where a bond is taken to end."]}, "run_times": ["a search for a fragment's poses with the learned potential PET-MAD (187 atoms): 1,935 s on 16 vCPUs (AMD EPYC).", "a search for a step's saddles with the learned potential PET-MAD, 2 runs (187 atoms): 3,269 to 3,730 s each on 16 vCPUs (AMD EPYC).", "rev-vdW-DF2 search for a saddle and its ends in our DFT code, with the learned potential PET-MAD choosing the steps, 4 runs (187 atoms): 4,098 to 21,580 s each on 16 vCPUs (AMD EPYC, Intel Xeon).", "rev-vdW-DF2 relaxation of a slab in our DFT code (168 atoms): 202 s on 16 vCPUs (Intel Xeon).", "a run of our DFT code that needed more memory, 2 runs (168 to 187 atoms): 312 to 503 s each on 16 vCPUs (AMD EPYC, Intel Xeon).", "rev-vdW-DF2 single point on a slab in our DFT code, with a search for lower electronic states, 2 runs (168 to 187 atoms): 757 to 890 s each on 32 vCPUs (AMD EPYC, Intel Xeon).", "r²SCAN+rVV10 single point on a slab in our DFT code, with a search for lower electronic states, 2 runs (168 to 187 atoms): 1,000 to 1,125 s each on 16 vCPUs (Intel Xeon).", "optB88-vdW single point on a slab in our DFT code, with a search for lower electronic states, 2 runs (168 to 187 atoms): 264 to 496 s each on 16 vCPUs (Intel Xeon).", "RPBE single point on a slab in our DFT code, with a search for lower electronic states, 2 runs (168 to 187 atoms): 201 to 431 s each on 16 vCPUs (Intel Xeon).", "rev-vdW-DF2 single point on a slab in our DFT code, with a search for lower electronic states (168 atoms): 192 s on 16 vCPUs (AMD EPYC).", "searches for saddles and their ends with a learned potential, and not DFT (187 atoms): 32 s on one shared H100.", "rev-vdW-DF2 force constants of an adsorbate by finite differences in our DFT code, 4 runs (187 atoms): 3,744 to 7,743 s each on 16 vCPUs (Intel Xeon)."]}